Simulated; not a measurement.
{"series": "Wet etching by H₃PO₄, with 3 further water molecules: SiF₂ in a ring of NH and SiH₂", "what_changes": "the ring's size", "about": "These values are gathered from the members' own records, and the series may have further members that aren't given here. A pair of members is compared in the methods that have both. The methods disagree on it if two put it in opposite orders, each by more than any stated margin, and it's otherwise too close to tell if one is within that margin. Signs are counted likewise. A percentage is null where the mean size is within the margin. Agreement between methods doesn't show that they're right.", "quantities": [{"quantity": "the free-energy barrier at 25 °C, in kJ/mol, as the largest rise from the separate reactants, their complex or an intermediate", "methods_and_checks": ["Each cluster is a free molecule, whose name gives the bond that breaks after a dash, or as atoms 1 and 2 of its SMILES, and one step's rate isn't a film's etch rate. The functionals' values are def2-TZVPD single points by PySCF 2.15.1, in SMD water unless another continuum is named, on B3LYP-D4's structures, which a learned potential proposed, and with B3LYP-D4's vibrations. Any CCSD(T) is Psi4 1.11's DLPNO, with MP2's correction to the basis limit and ωB97M-V's solvation. The separate reactants are the cluster alone, and the etchant with its waters, each at 1 mol/L but for water, which is pure. Every method's barrier is along the path whose top is the lowest found by ωB97M-V, though it may start from a minimum beside that path, and every method's highest free energy is on that same path, which needn't be the lowest by the other methods. These calculations missed their check against measurements. ωB97M-V's barriers are 13 kJ/mol (17%) off on average for molecules in water, and order 49 of 53 clearly different pairs rightly, but its differences are about as far off as the measured ones are large. Against films' etch rates it's 27 kJ/mol (30%) off for Si, Ge and their compounds, and 44 (54%) too low for metals' oxides. It orders only 24 of 35 clear pairs of films rightly, and wrongly makes nitride faster than silica in dilute HF, and Ge slower than Si in H₂O₂."], "members": [{"member": "SiF₂–NH in the ring SiF₂NH(SiH₂NH)", "note": "Associative.", "ωB97M-V": 37.7, "PBE0-D3(BJ)": 40.3, "r²SCAN-D4": 36.8, "LC-ωPBE-D3(BJ)": 36.9}, {"member": "SiF₂–NH in the ring SiF₂NH(SiH₂NH)₃", "note": "Associative.", "ωB97M-V": 49.3}]}, {"quantity": "the path's highest free energy above the separate reactants at 25 °C, in kJ/mol", "methods_and_checks": ["Each cluster is a free molecule, whose name gives the bond that breaks after a dash, or as atoms 1 and 2 of its SMILES, and one step's rate isn't a film's etch rate. The functionals' values are def2-TZVPD single points by PySCF 2.15.1, in SMD water unless another continuum is named, on B3LYP-D4's structures, which a learned potential proposed, and with B3LYP-D4's vibrations. Any CCSD(T) is Psi4 1.11's DLPNO, with MP2's correction to the basis limit and ωB97M-V's solvation. The separate reactants are the cluster alone, and the etchant with its waters, each at 1 mol/L but for water, which is pure. Every method's barrier is along the path whose top is the lowest found by ωB97M-V, though it may start from a minimum beside that path, and every method's highest free energy is on that same path, which needn't be the lowest by the other methods. These calculations missed their check against measurements. ωB97M-V's barriers are 13 kJ/mol (17%) off on average for molecules in water, and order 49 of 53 clearly different pairs rightly, but its differences are about as far off as the measured ones are large. Against films' etch rates it's 27 kJ/mol (30%) off for Si, Ge and their compounds, and 44 (54%) too low for metals' oxides. It orders only 24 of 35 clear pairs of films rightly, and wrongly makes nitride faster than silica in dilute HF, and Ge slower than Si in H₂O₂."], "members": [{"member": "SiF₂–NH in the ring SiF₂NH(SiH₂NH)", "ωB97M-V": 34.3, "PBE0-D3(BJ)": 30.4, "r²SCAN-D4": 29.1, "LC-ωPBE-D3(BJ)": 32.2}, {"member": "SiF₂–NH in the ring SiF₂NH(SiH₂NH)₃", "ωB97M-V": 49.3}]}, {"quantity": "the free energy of the whole reaction with the neutral reagent, between separate molecules with no explicit water at 25 °C, in kJ/mol", "methods_and_checks": ["Each cluster is a free molecule, whose name gives the bond that breaks after a dash, or as atoms 1 and 2 of its SMILES, and one step's rate isn't a film's etch rate. The functionals' values are def2-TZVPD single points by PySCF 2.15.1, in SMD water unless another continuum is named, on B3LYP-D4's structures, which a learned potential proposed, and with B3LYP-D4's vibrations. Any CCSD(T) is Psi4 1.11's DLPNO, with MP2's correction to the basis limit and ωB97M-V's solvation. The separate reactants are the cluster alone, and the etchant with its waters, each at 1 mol/L but for water, which is pure.", "Against eight measured equilibria, ωB97M-V's net reactions are 28 kJ/mol (109%) too favourable for the four in which HF replaces a borate's OH, and 6 (47%) off on average for the rest."], "members": [{"member": "SiF₂–NH in the ring SiF₂NH(SiH₂NH)", "note": "The form of N[SiH2]N[Si](F)(F)OP(=O)(O)O that is used has NH₃(Si) and O(P) in place of the named form's NH₂(Si) and OH(P), since none was found that is clearly lower by ωB97M-V.", "ωB97M-V": -112.6, "PBE0-D3(BJ)": -115.4, "r²SCAN-D4": -121.5, "LC-ωPBE-D3(BJ)": -116.6, "CCSD(T)": -113.4, "ωB97M-V in C-PCM": -105.8}, {"member": "SiF₂–NH in the ring SiF₂NH(SiH₂NH)₃", "note": "The form of N[SiH2]N[SiH2]N[SiH2]N[Si](F)(F)OP(=O)(O)O that is used has NH₃(Si) and O(P) in place of the named form's NH₂(Si) and OH(P), since none was found that is clearly lower by ωB97M-V.", "ωB97M-V": -36.3, "PBE0-D3(BJ)": -43.5, "LC-ωPBE-D3(BJ)": -42.4, "CCSD(T)": -35.4, "ωB97M-V in C-PCM": -28.7}]}]}